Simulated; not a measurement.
{"formula": "Au5Zn2Al", "space_group": "Pbam", "property": "Bader charges", "method": {"name": "r²SCAN, with Bader's analysis of the density", "program": "our DFT code", "known_error": "In our tests on over 100 crystals, our DFT code's and VASP's mean charges of an element differed by 0.01 e in the median, and by about 0.3 e at most, in perchlorates, where our DFT code's match a calculation with all the electrons."}, "notes": ["Sites are numbered by element in the order of the structure's list, and are given only where an element's atoms differ by 0.05 e or more.", "A Bader charge is not an oxidation state: in a salt it's usually smaller, and in an alloy it also counts how the atoms share the space.", "Our own script averages the atoms' charges, and gives any maximum of the density on a bond between two like atoms of a non-metal or metalloid to those atoms.", "Electrons between the atoms, as in an electride, count as an atom's unless the density has a maximum there.", "The values leave out spin–orbit coupling."], "structure": {"cell": {"a": 5.592, "b": 10.968, "c": 4.238}, "sites": [["Au", "2a", 0, 0, 0], ["Au", "4g", 0.0904, 0.2664, 0], ["Au", "4h", 0.1836, 0.6039, 0.5], ["Zn", "4h", 0.1663, 0.8597, 0.5], ["Al", "2c", 0, 0.5, 0]], "relaxed_in": "r²SCAN", "starting_structure": "a calculated one from the Alexandria database"}, "values": {"mean_charges_e": {"Au": -0.67, "Zn": 0.66, "Al": 2.02}, "charges_of_unlike_sites_e": {"Au1": -0.62, "Au2": -0.56, "Au3": -0.81}, "mean_basin_volumes_Å3": {"Au": 20.2, "Zn": 11.4, "Al": 6.0}}, "ground_state": {"method": "r²SCAN", "program": "our DFT code", "energy_above_hull_meV_per_atom": 18, "magnetic_order": "none"}, "run_times": {"this_property": ["Our DFT code, r²SCAN single point with Bader charges (16 atoms, 378 k-points): 33 s on 16 vCPUs (Intel Xeon)."]}}